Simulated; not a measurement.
{"formula": "TlCuPS3", "space_group": "P2_1/c", "property": "band gap", "method": {"name": "HSE06, without phonons or spin–orbit coupling, but for the values that name the coupling", "program": "dft", "known_error": "In our tests on 56 compounds of Tl, Pb or Bi, HSE06 without spin–orbit coupling missed the measured gap by 0.5 eV on average, and was usually too wide."}, "notes": ["HSE06's band edges were sought on its k-mesh, at points where the ground state's bands lie at or near their edges, and where its own levels pointed to a narrower gap. So a place that symmetry doesn't fix is usually taken from those bands, and is only rough.", "The change that spin–orbit coupling makes to the gap is from HSE06 made self-consistent with it.", "In our tests on 16 gaps under 4 eV, HSE06 with the coupling was 0.2 eV narrower than measured on average, and it can be 1 eV narrower in an ionic crystal.", "Coordinates of k are in the reciprocal axes of the conventional cell."], "structure": {"cell": {"a": 7.498, "b": 8.754, "c": 11.095, "beta": 130.9}, "sites": [["Tl", "4e", 0.1913, 0.0235, 0.2592], ["Cu", "4e", 0.4163, 0.1663, 0.7392], ["P", "4e", 0.4253, 0.606, 0.4259], ["S", "4e", 0.1887, 0.5299, 0.199], ["S", "4e", 0.282, 0.7244, 0.5038], ["S", "4e", 0.29, 0.222, 0.018]], "relaxed_in": "r²SCAN", "starting_structure": "a calculated one from the Materials Project"}, "values": {"band_gap_eV": 3.04, "gap_type": "indirect", "valence_top_at": "near k = (0.33, 0, 0)", "conduction_bottom_at": "Γ", "least_direct_gap_eV": 3.09, "least_direct_gap_at": "Γ", "band_gap_with_spin_orbit_eV": 2.71, "least_direct_gap_with_spin_orbit_eV": 2.77}, "ground_state": {"method": "r²SCAN", "program": "dft", "energy_above_hull_meV_per_atom": 0, "band_gap_eV": 2.37, "band_gap_with_spin_orbit_eV": 2.02, "magnetic_order": "none"}, "run_times": {"this_property": ["HSE06 single point with band energies (24 atoms, 3×3×3 k-mesh, bands at 12 k-points): 61 s on 32 vCPUs (AMD EPYC).", "HSE06 single point with band energies (24 atoms, 8 k-points, bands at 2 k-points): 30 s on 16 vCPUs (AMD EPYC).", "HSE06+SOC single point with band energies (24 atoms, 8 k-points, bands at 2 k-points): 2.3 min on 32 vCPUs (AMD EPYC).", "Together these used 1.9 vCPU-hours."]}}